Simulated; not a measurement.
{"formula": "Sr6Bi2AsS", "space_group": "P2_1/c", "property": "band gap", "method": {"name": "HSE06, without phonons or spin–orbit coupling", "program": "dft", "known_error": "In our tests HSE06 left no gap in two magnets that are measured to have one of about 1 eV or more."}, "notes": ["The calculation keeps the crystal's symmetry, so it could miss a gap that needs orbitals or charges to order, or atoms to pair."], "caution": "The crystal's structure or ground state is in some doubt; see the notes after the results.", "values": {"band_gap_eV": 0.0}, "structure": {"cell": {"a": 7.609, "b": 8.625, "c": 13.474, "beta": 124.27}, "sites": [["Sr", "4e", 0.1275, 0.0444, 0.2518], ["Sr", "4e", 0.239, 0.6911, 0.0591], ["Sr", "4e", 0.3847, 0.1898, 0.0612], ["Bi", "4e", 0.2898, 0.0939, 0.7479], ["As", "2a", 0, 0, 0], ["S", "2d", 0.5, 0, 0.5]], "relaxed_in": "r²SCAN+rVV10", "starting_structure": "a calculated one from the Alexandria database"}, "ground_state": {"method": "r²SCAN+rVV10", "program": "dft", "energy_above_hull_meV_per_atom": 102, "band_gap_eV": 0.0, "band_gap_with_spin_orbit_eV": 0.0, "magnetic_order": "ferromagnetic", "kind_of_order_is_decided_in_this_method": false}, "notes_on_the_results": {"notes": ["The valence and conduction bands overlap, by at least 0.59 eV.", "Neither spin has a gap at the Fermi level in HSE06.", "The remaining notes are on the crystal's structure and ground state.", "DFT often gives a metal weak moments that the real one lacks, so this one's may not be real."]}, "run_times": {"this_property": ["HSE06 single point with band energies (20 atoms, 18 k-points, bands at 9 k-points, spin-polarised): 67 s on 32 vCPUs (Intel Xeon)."]}}